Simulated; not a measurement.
{"formula": "Cu2O", "space_group": "Pn-3m", "property": "infrared spectrum", "method": {"name": "r²SCAN, from the harmonic vibrations at Γ and the Born charges", "program": "dft", "known_error": "In our tests of r²SCAN on 200 measured infrared and Raman lines of 41 crystals, half of the frequencies were within 1.6% and nine in ten within 7%, soft ones worst, but no intensity was compared with a measurement."}, "notes": ["The lines are at their harmonic, transverse frequencies. Stability away from Γ wasn't calculated. Intensities are areas, averaged over directions and for a mole of the formula as it's written. A relative one has the largest as 100, and is null where symmetry forbids the line. Only the main shares of the kinetic energy are given. A line with no motion named may still stretch bonds.", "The remaining notes are on the crystal's structure and ground state.", "r²SCAN binds monovalent Cu in oxides too weakly against divalent Cu and the metal, by about 0.1 eV for each Cu atom in our test against measurement. So it makes Cu₂O unstable against CuO and Cu, though the real one is stable.", "r²SCAN puts Cu's and Ag's filled d levels too high, so such a compound's gap is typically 0.8 to 1.5 eV too narrow, and can close."], "structure": {"origin_choice": 2, "cell": {"a": 4.246}, "sites": [["Cu", "4b", 0, 0, 0], ["O", "2a", 0.25, 0.25, 0.25]], "relaxed_in": "r²SCAN", "starting_structure": "a measured one from the Crystallography Open Database"}, "values": {"infrared_active_lines": 2, "strongest_line_cm-1": 646, "its_intensity_km_per_mol": 588, "total_intensity_km_per_mol": 601, "highest_polar_longitudinal_frequency_cm-1": 670, "lines": [{"frequency_cm-1": 72, "symmetry": "T2u", "relative_intensity": null, "raman_active": false, "kinetic_energy": "Cu 100%"}, {"frequency_cm-1": 89, "symmetry": "Eu", "relative_intensity": null, "raman_active": false, "kinetic_energy": "Cu 100%"}, {"frequency_cm-1": 153, "symmetry": "T1u", "relative_intensity": 2, "raman_active": false, "kinetic_energy": "Cu 88%"}, {"frequency_cm-1": 356, "symmetry": "A2u", "relative_intensity": null, "raman_active": false, "kinetic_energy": "Cu 100%"}, {"frequency_cm-1": 526, "symmetry": "T2g", "relative_intensity": null, "raman_active": true, "kinetic_energy": "O 100%", "motion": "stretches Cu–O"}, {"frequency_cm-1": 646, "symmetry": "T1u", "relative_intensity": 100, "raman_active": false, "kinetic_energy": "O 77%, Cu 23%", "motion": "stretches Cu–O"}]}, "measured": ["The measured highest infrared-active phonon that isn't an LO mode is about 605 cm⁻¹, by infrared reflectance, on a single crystal (Burlakov et al., arXiv:cond-mat/9812122, 1998).", "A measured frequency includes anharmonicity, which a harmonic one leaves out, and a mode that the measurement doesn't see can lie higher."], "ground_state": {"method": "r²SCAN", "program": "dft", "energy_above_hull_meV_per_atom": 27, "magnetic_order": "none"}, "notes_on_the_results": {"notes": ["By symmetry, the optical modes are T2g, seen in Raman spectra alone; 2T1u, seen in infrared spectra alone; and A2u + Eu + T2u, seen in neither.", "The Born charges, as means over directions and each element's atoms, are 0.83 for Cu and −1.67 for O. A flat surface's strongest phonon polariton, at which the permittivity is −1, lies at 668 cm⁻¹."]}, "run_times": {"this_property": ["r²SCAN DFPT Γ-point phonons, permittivity and Born charges with their ground state (6 atoms, 500 k-points, 1,152-point k-mesh for the field's response in a reduced basis): 79 s on 16 vCPUs (AMD EPYC)."]}}